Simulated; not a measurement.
{"formula": "TmSCl", "space_group": "Pmmn", "property": "band gap", "method": {"name": "HSE06, without phonons or spin–orbit coupling", "program": "our DFT code", "known_error": "In our tests on six semiconductors with 4f electrons in the core, HSE06's gap was narrower than the measured one, mostly an edge of absorption, by 0.35 eV on average and by up to 0.6."}, "notes": ["Real 4f levels can lie within the gap, and absorb light below it.", "The remaining notes are on the crystal's structure and ground state.", "Tm is calculated as trivalent, with its 4f electrons held in the core, so their moment and levels are left out. Its PAW file is pslibrary's, regenerated with an added f projector that was set by agreement with VASP.", "Tm's empty 4f level may really lie below the conduction band, and narrow the gap."], "values": {"band_gap_eV": 3.9, "gap_type": "direct", "valence_top_at": "Γ", "conduction_bottom_at": "Γ", "least_direct_gap_eV": 3.9}, "structure": {"origin_choice": 2, "cell": {"a": 3.897, "b": 5.274, "c": 7.421}, "sites": [["Tm", "2a", 0.25, 0.25, 0.1515], ["S", "2b", 0.25, 0.75, 0.0999], ["Cl", "2b", 0.25, 0.75, 0.6144]], "relaxed_in": "r²SCAN+rVV10", "starting_structure": "a calculated one from the Open Quantum Materials Database"}, "ground_state": {"method": "r²SCAN+rVV10", "program": "our DFT code", "energy_above_hull_meV_per_atom": 0, "band_gap_eV": 3.26, "magnetic_order_without_4f_moments": "none"}, "run_times": {"this_property": ["Our DFT code, HSE06 single point with band energies (6 atoms, 32 k-points, bands at 1 k-point): 27 s on 16 vCPUs (Intel Xeon)."]}}